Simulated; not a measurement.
{"formula": "ScInSe3", "space_group": "Cmc2_1", "property": "refractive index and optical absorption", "method": {"name": "r²SCAN+rVV10 by independent particles, moved to HSE06's gap, without excitons, local fields, phonons or spin–orbit coupling", "program": "dft", "known_error": "In our tests on 54 crystals with direct gaps over 1.2 eV, it missed the refractive index measured below the gap by 3% on average, while Abbe numbers were about a quarter too high, and absorption near the edge was often only half the measured."}, "notes": ["Local fields would lower the index and the absorption most for light polarised perpendicular to its layers. In our tests on four layered semiconductors, that index less the one within the layers was 0.2 to 0.6 too high, so a large birefringence may be half the real one, and a small one many times too small or of the wrong sign.", "The onsets share the error of HSE06's gap. In our tests on 150 semiconductors to which it gave 1 to 4 eV, HSE06 missed the measured gap by 0.3 eV on average, and was up to about 1 eV too narrow in ionic ones."], "caution": "Some of these results are doubtful; see the notes after them.", "structure": {"cell": {"a": 3.884, "b": 19.191, "c": 6.852}, "sites": [["Sc", "4a", 0, 0.1662, 0], ["In", "4a", 0, 0.3608, 0.0144], ["Se", "4a", 0, 0.0838, 0.3145], ["Se", "4a", 0, 0.2454, 0.6566], ["Se", "4a", 0, 0.4135, 0.3617]], "relaxed_in": "r²SCAN+rVV10", "starting_structure": "a calculated one from the Alexandria database"}, "values": {"refractive_index_at_long_wavelengths": 2.87, "electronic_permittivity": 8.25, "refractive_index_at_589_nm": 3.45, "refractive_index_at_589_nm_by_polarisation": {"along a": 3.68, "along b": 3.09, "along c": 3.56}, "birefringence_at_long_wavelengths": 0.222, "birefringence_at_589_nm": 0.589, "abbe_number": null, "onset_of_direct_absorption_at_1_per_μm_eV": 2.03, "onset_above_band_gap_eV": 0.64, "onset_of_direct_absorption_at_10_per_μm_eV": 2.57, "direct_absorption_at_589_nm_per_μm": 3.9, "efficiency_of_an_ideal_solar_cell_0.5_μm_thick_by_direct_absorption_percent": 15.0}, "ground_state": {"method": "r²SCAN+rVV10", "program": "dft", "energy_above_hull_meV_per_atom": 62, "magnetic_order": "none"}, "notes_on_the_results": {"notes": ["Every transition is moved up by 0.40 eV, which makes the least direct gap 1.84 eV, as in HSE06. The band gap in HSE06 is 1.39 eV, and without phonons nothing is absorbed between the two.", "The transition across r²SCAN+rVV10's least direct gap, at Γ, is weak: its Kane energy 2|p|²/m is 0.71 eV, as a mean over polarisations (0.00 along a, 2.1 along b and 0.00 along c). The first transition at that point whose mean Kane energy is 1 eV or more lies 0.24 eV higher.", "Some polarisation reaches 1 per μm at 1.90 eV, and at 2.05 eV all of them do, a spread of 0.15 eV. By axis, it is first reached at 2.03 eV along a, 1.90 eV along b and 2.05 eV along c.", "Up to 9 eV, the mean ε₂, smoothed, has peaks of 13 at 3.7 eV, 8.3 at 5.6 eV and 8.4 at 6.5 eV.", "Light of 589 nm lies above the direct gap, so the index there is the real part of a complex one, which we haven't tested and which can change fast with the wavelength. The mean index rises by 0.3855 from 656 to 486 nm, for an Abbe number of 6.4, which doesn't count, since the crystal absorbs at or near those wavelengths.", "Sunlight (AM1.5G) offers 33.4 mA/cm² above the band gap of 1.39 eV, of which a film 500 nm thick on a mirror, with no reflection at its front, absorbs 15.3 by direct transitions. With only the radiative loss of a perfect absorber with that gap, a film's efficiency would be 15.0%. With so indirect a gap a real film also absorbs with a phonon's help, as silicon does, and could be far more efficient.", "Spin–orbit coupling, which is left out, narrows the band gap by 0.08 eV, and may move the onsets by as much.", "The remaining notes are on the crystal's structure and ground state.", "At its size, the gap in r²SCAN+rVV10 is typically 20 to 40% too narrow, by our tests, and can be under half the real one."]}, "run_times": {"this_property": ["HSE06 single point with band energies (10 atoms, 80 k-points, bands at 1 k-point): 39 s on 16 vCPUs (AMD EPYC).", "r²SCAN+rVV10 single point with independent-particle optics, 2 runs (10 atoms, 120 k-points): 48 s (1 k-point for the optics, 26 empty bands) and 7.9 min (57 empty bands) on 4 vCPUs (AMD EPYC).", "Together these used 45 vCPU-minutes."]}}